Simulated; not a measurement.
{"formula": "Sc3Cu4Sn2Si2", "space_group": "Immm", "property": "electric field gradients and quadrupole couplings", "method": {"name": "r²SCAN", "program": "dft", "known_error": "In our tests on 74 crystals, 83 quadrupole couplings of various elements lay typically 10% from the measured ones, and within 25% four times in five, though small ones can be far off."}, "notes": ["The gradients are for atoms at rest. Vzz is the tensor's principal value of largest size. A coupling is the size of eQVzz/h, for the isotope's tabulated quadrupole moment Q (Stone, IAEA, INDC(NDS)-0833, 2021). A site's number counts its element's sites in the structure's order.", "Spin–orbit coupling is left out, which can move the gradients at and beside Sn. In our tests it moved some heavy elements' by next to nothing, and Bi's in Bi₂Se₃ by over half.", "The remaining notes are on the crystal's structure and ground state.", "r²SCAN puts grey tin, the reference for Sn, about 0.1 eV per atom too far below white tin, the metal (against the real difference in Mehl et al., arXiv:2010.07168). So a metal's formation energy can be about 0.1 eV too high for each Sn atom, as our fit to measured intermetallics also finds, with a wide scatter. That changes its energy above the hull only where elemental Sn is a competing phase."], "caution": "Some of these results are doubtful; see the notes after them.", "structure": {"cell": {"a": 4.045, "b": 6.709, "c": 13.603}, "sites": [["Sc", "2a", 0, 0, 0], ["Sc", "4j", 0.5, 0, 0.3669], ["Cu", "8l", 0, 0.307, 0.3142], ["Sn", "4h", 0, 0.206, 0.5], ["Si", "4i", 0, 0, 0.2162]], "relaxed_in": "r²SCAN", "starting_structure": "a calculated one from the Open Quantum Materials Database"}, "values": {"sites": {"Sc1": {"Vzz_1e21_V_per_m2": -1.32, "asymmetry": 0.2, "isotope": "45Sc", "quadrupole_coupling_size_MHz": 7.02, "highest_NQR_line_MHz": 1.5}, "Sc2": {"Vzz_1e21_V_per_m2": 2.01, "asymmetry": 0.77, "isotope": "45Sc", "quadrupole_coupling_size_MHz": 10.7, "highest_NQR_line_MHz": 2.15}, "Cu": {"Vzz_1e21_V_per_m2": -1.09, "asymmetry": 0.09, "Vzz_axis": "along b (towards a neighbouring Cu)", "isotope": "63Cu", "quadrupole_coupling_size_MHz": 5.79, "highest_NQR_line_MHz": 2.9}, "Sn": {"Vzz_1e21_V_per_m2": 10.2, "asymmetry": 0.56}, "Si": {"Vzz_1e21_V_per_m2": 2.5, "asymmetry": 0.25}}}, "ground_state": {"method": "r²SCAN", "program": "dft", "energy_above_hull_meV_per_atom": 60, "magnetic_order": "none"}, "notes_on_the_results": {"notes": ["Among the atoms of Cu, Vzz lies along 2 different directions.", "By Löwdin's projections, Cu's d orbitals hold 9.71 electrons, and dxy + dx²−y² − (dxz + dyz)/2 − dz² is +0.02, with z along the axis of Vzz. These counts move charge from anions to cations, so they compare only between sites with like neighbours, and to about 0.03 electron. A positive imbalance makes Vzz more positive, but uneven p orbitals, which aren't counted, often outweigh it.", "At Sc1, Sc2, Sn and Si, a coarser mesh of k-points may change the gradient by up to a quarter, or by 0.04 × 10²¹ V/m² where it is small."]}, "run_times": {"this_property": ["r²SCAN single point with electric field gradients (11 atoms, 1,024 k-points): 19 s on 16 vCPUs (AMD EPYC).", "r²SCAN single point with electric field gradients (11 atoms, 480 k-points): 30 s on 4 vCPUs (AMD EPYC).", "r²SCAN single point (11 atoms, 480 k-points): 46 s on 4 vCPUs (AMD EPYC).", "Together these used 10 vCPU-minutes."]}}